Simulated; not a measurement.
{"formula": "CaO", "space_group": "Fm-3m", "property": "the elastic constants, and the bulk, shear and Young's moduli", "method": {"name": "small strains, starting from the crystal as relaxed in LAK", "program": "VASP 6.6.1", "run_in": "LAK", "as_run": ["VASP strained the relaxed crystal, in LAK."], "in_general": "The cell is strained slightly along each independent direction, its atoms are relaxed, and the elastic constants are read from the stresses, in the ground state's own method and magnetic order. The moduli are Hill's means for a dense polycrystal at 0 K. They say how a perfect crystal gives at first, and nothing of when it yields or breaks. Our DFT code, VASP or ABINIT gives the forces and stresses, and our own scripts fit the constants to them. Outside our DFT code they also relax the atoms, and they correct VASP's stress for its cutoff."}, "notes": ["VASP strained the relaxed crystal, in LAK."], "values": {"bulk_modulus_in_GPa": 116, "shear_modulus_in_GPa": 82, "Young's_modulus_in_GPa": 198}, "structure": {"cell": {"a": 4.819}, "sites": [["Ca", "4a", 0, 0, 0], ["O", "4b", 0.5, 0.5, 0.5]], "relaxed_in": "LAK", "starting_structure": "a measured one from the Crystallography Open Database"}, "notes_on_the_results": {"notes": ["Elastic constants in GPa (atoms relaxed under strains of about 1%): C₁₁ = 228, C₁₂ = 59.5, C₄₄ = 79.9.", "A polycrystal, by Hill's mean: bulk modulus 116 GPa, shear modulus 81.6 GPa, Young's modulus 198 GPa, Poisson's ratio 0.21."]}, "run_times": {"this_calculation": ["The learned potential PET-OMat, finite-difference Hessian to precondition DFT's relaxation, 2 runs (2 atoms): 1 to 2 s each on 4 vCPUs (AMD EPYC).", "VASP, LAK relaxation in a fixed cell for the elastic constants, 2 runs (2 atoms, 9×9×9 k-mesh, 1 step): 23 to 25 s each on 4 vCPUs (AMD EPYC).", "Together these used 3.4 vCPU-minutes."]}}